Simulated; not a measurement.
{"property": "core-level binding energies and their shifts (XPS)", "surface": "bare Rh(111)", "species": "SiMe4 (tetramethylsilane), adsorbed whole. 1 of its H is bonded to 1 Rh of the surface.", "structure_from": "r²SCAN+rVV10 in our DFT code relaxed it, after a search with a learned potential. It's the lowest structure found in which the adsorbate stays whole, and its reactions, which may lead lower, weren't searched for. In that functional it lies at -0.65 eV from the clean slab and the free adsorbate.", "series": ["Core levels after adsorption of trimethylsilyl compounds, Me3SiX, on bare Rh(111), changing the group X", "Core levels after adsorption of the methylchlorosilanes on bare Rh(111), changing the number of Cl", "Core levels after adsorption of the compounds SiX4 on bare Rh(111), changing the ligands", "Core levels after adsorption of SiMe4 on the close-packed faces of bare metals, changing the metal"], "slab": "The slab was cut from the bulk crystal, with 4 atomic layers. The lowest 2 are held at the bulk's places. Here its cell has 64 Rh, Si, 4 C and 12 H in all, on 0.99 nm², which makes 1.01 of the added species per nm².", "definition": "A binding energy is the energy that takes one electron out of that atom's core shell, with the other electrons relaxed and the nuclei held, as in the main line of an X-ray photoelectron spectrum (XPS). It counts from the Fermi level. For a shift from a gas, the clean face's work function is added. A shift is this line less the other, so that a positive one is a higher binding energy. Its initial-state part is the change in the depth of the shell's Kohn–Sham level without a hole, and its final-state part is the rest, which is negative where the hole is better screened. Satellites, multiplets and vibrations are left out.", "method": "Plane-wave PAW DFT in VASP 6.6.1, in r²SCAN, RPBE and PBEsol, all on that one structure, with a cutoff of 450 eV, real-space projectors, Gaussian smearing of 0.15 eV, a Γ-centred 3×3 mesh, and the Coulomb kernel cut off across the vacuum. The PAW files are Rh, Si_GW, C and H. Each energy is the difference of two self-consistent total energies, with and without the hole (ΔSCF). The hole is spherical and has no spin, and the rest of the core is frozen. The runs have no spin. The electron goes to the Fermi level. Our own classical correction, for a charge and its mirror image with the calculated dipole, takes out the repulsion of the hole's periodic images. Charges are Bader's, from critic2, and count the hole's own. They're only a rough guide to a shift, since a hole makes its atom's basin swell, and the border between two atoms of one element moves easily. So a species' gain of Bader electrons overstates what the hole draws from the slab, most of all where its atom is bonded to the surface. A bond here is a distance within about 0.4 Å of the sum of two covalent radii.", "scale": "The calculation gives only differences, so each functional is made to match one measured line of each element, which no shift depends on: Si 2p3/2 at 107.1 eV in SiH4 gas (our estimate from the 107.3 eV that Ozaki et al., 2016 give for Si 2p, which we take for the doublet's centre); C 1s at 290.84 eV in CH4 gas (as given by Wang and Chong, 2025); Rh 3d5/2 at 307.2 eV from the Fermi level in rhodium (as given by the X-Ray Data Booklet).", "known_errors": "Our lab check was on faces of metals, clean and with atoms or small molecules. r²SCAN missed 19 measured shifts of the substrate's own top atoms by 0.07 eV on average, or 20% of their mean size (RPBE by 0.06 eV and PBEsol by 0.06 eV), and by 0.1 at most, and had the right sign in 15 of the 15 of 0.2 eV or more. It missed 34 binding energies by 0.20 eV on average, or 0.05% (RPBE by 0.26 eV and PBEsol by 0.27 eV), and by 0.7 at most. In a change of those from one species or surface to another it missed by 0.29 eV, or 23% of the changes' mean size. That met our own marks. It had no case like this one, with such a species on this sort of substrate, so these values' errors may be larger. On the molecules by which we chose the PAW files, r²SCAN's shifts differed on average from those of all-electron PySCF, whose whole core relaxes, by 0.18 eV for Si (7%; 6 molecules; 0.11 eV in the final-state part alone) and 0.05 eV for C (1%; 10 molecules; 0.03 eV in the final-state part alone). No all-electron calculation has tested the frozen core of Rh. In tests on Al, Cu or Ru, a line moved by 0.02 eV on average and 0.07 at most with the holes twice as far apart, at the same coverage (6 holes, in PBEsol); by 0.01 eV on average and 0.02 at most with a finer k-mesh (6 holes, in PBEsol); by 0.04 eV on average and 0.14 at most with a cutoff of 600 eV and exact projectors (6 holes, in r²SCAN). At the top of a tall species the holes' distance moved one by 0.11 eV. No thicker slab of a metal was tested. No shift of a surface species from a free molecule was checked against measurements, and such a one also has the error of the face's vacuum level. The lines are for this coverage, and include the field of the species in the other cells. In three PBEsol tests outside metals, a quarter of the coverage moved a line by 0.14 to 0.37 eV, or 14 to 27% of the species' change to the vacuum level. A line also depends on its structure: bonds 0.02 Å shorter moved one molecule's Hf 4f by 0.22 eV.", "substrate": {"about": "Its own lines are of a hole in a supercell of 64 atoms of the bulk crystal, at the slab's calculated lattice. The scales' crystals have lattices of their own, so even a pure metal's line can differ a little from the one that sets its scale.", "binding_energy_eV": {"Rh 3d5/2": {"r²SCAN": 307.22, "RPBE": 307.22, "PBEsol": 307.22}}, "clean_face's_work_function_eV": {"r²SCAN": 5.14, "RPBE": 4.97, "PBEsol": 5.29}, "work_function_with_the_species_in_r²SCAN_eV": 4.44}, "lines": [{"line": "Si 2p3/2", "atom": "Si1", "which_is": "Si in SiMe4, bonded to 4 C", "atoms_like_it_with_itself": 1, "bond_lengths_ang": {"C": [1.87, 1.87, 1.87, 1.89]}, "height_over_the_clean_face's_outermost_heavy_atom_ang": 4.0, "doubt": "With a hole in every cell the work function is under 2 eV, so the species probably draws too many electrons. In one such test, putting the holes twice as far apart cut those by 30%, and the line by 0.11 eV.", "binding_energy_eV": {"r²SCAN": 99.92, "RPBE": 99.91, "PBEsol": 99.78}, "shifts": [{"from": "free SiMe4's Si bonded to 4 C", "eV": {"r²SCAN": -0.65, "RPBE": -0.77, "PBEsol": -0.67}, "initial-state_part_in_r²SCAN_eV": 1.01, "final-state_part_in_r²SCAN_eV": -1.66}], "in_r²SCAN": {"bader_charge_without_and_with_the_hole_e": [2.79, 1.83], "species'_gain_of_bader_electrons_with_the_hole": 0.31, "correction_for_the_hole's_images_already_included_eV": -0.23}}, {"line": "C 1s", "atom": "C2", "which_is": "C in SiMe4, bonded to 3 H and Si", "atoms_like_it_with_itself": 3, "bond_lengths_ang": {"H": [1.09, 1.09, 1.09], "Si": [1.87]}, "height_over_the_clean_face's_outermost_heavy_atom_ang": 5.7, "doubt": "With a hole in every cell the work function is under 2 eV, so the species probably draws too many electrons. In one such test, putting the holes twice as far apart cut those by 30%, and the line by 0.11 eV. The hole draws much of an electron from the slab, although it lies over 4 Å above the surface. That state may be weak in a spectrum, whose main line would then lie higher.", "binding_energy_eV": {"r²SCAN": 284.51, "RPBE": 284.5, "PBEsol": 284.36}, "shifts": [{"from": "free SiMe4's C bonded to 3 H and Si", "eV": {"r²SCAN": -0.09, "RPBE": -0.25, "PBEsol": -0.15}, "initial-state_part_in_r²SCAN_eV": 0.89, "final-state_part_in_r²SCAN_eV": -0.98}], "in_r²SCAN": {"bader_charge_without_and_with_the_hole_e": [-0.74, -1.39], "species'_gain_of_bader_electrons_with_the_hole": 0.44, "range_of_the_like_atoms'_initial-state_shifts_from_this_one_eV": [-0.1, 0.0], "correction_for_the_hole's_images_already_included_eV": -0.36}}, {"line": "C 1s", "atom": "C3", "which_is": "C in SiMe4, bonded to 3 H and Si", "atoms_like_it_with_itself": 1, "bond_lengths_ang": {"H": [1.09, 1.09, 1.13], "Si": [1.89]}, "height_over_the_clean_face's_outermost_heavy_atom_ang": 2.8, "binding_energy_eV": {"r²SCAN": 283.3, "RPBE": 283.32, "PBEsol": 283.23}, "shifts": [{"from": "free SiMe4's C bonded to 3 H and Si", "eV": {"r²SCAN": -1.3, "RPBE": -1.43, "PBEsol": -1.28}, "initial-state_part_in_r²SCAN_eV": 1.39, "final-state_part_in_r²SCAN_eV": -2.69}], "in_r²SCAN": {"bader_charge_without_and_with_the_hole_e": [-0.72, -1.44], "species'_gain_of_bader_electrons_with_the_hole": 0.36, "correction_for_the_hole's_images_already_included_eV": -0.07}}, {"line": "Rh 3d5/2", "atom": "Rh4", "which_is": "surface Rh bonded to H and 9 Rh", "atoms_like_it_with_itself": 1, "bond_lengths_ang": {"H": [1.97], "Rh": "2.68 to 2.71"}, "height_over_the_clean_face's_outermost_heavy_atom_ang": 0.1, "binding_energy_eV": {"r²SCAN": 306.85, "RPBE": 306.83, "PBEsol": 306.85}, "shifts": [{"from": "the substrate's own line", "eV": {"r²SCAN": -0.37, "RPBE": -0.39, "PBEsol": -0.37}, "initial-state_part_in_r²SCAN_eV": -0.43, "final-state_part_in_r²SCAN_eV": 0.06}], "in_r²SCAN": {"bader_charge_without_and_with_the_hole_e": [0.0, -0.11], "correction_for_the_hole's_images_already_included_eV": 0.0}}], "agreement_of_the_functionals": {"shifts_whose_sign_they_agree_on": 3, "shifts_whose_sign_they_disagree_on": 0, "other_shifts_within_0.1_eV_of_zero_in_one_or_more": 1, "their_mean_span": "0.11 eV, or 18% of the shifts' mean size"}, "clean_face's_top_atoms'_binding_energies_in_r²SCAN_eV": ["Rh bonded to 9 Rh, 0.0 Å deep: 306.79", "Rh bonded to 12 Rh, 2.2 Å deep: 307.41"], "structure": {"about": "In Å, with z along the outward normal. The atoms with lines are numbered, and the rest of the species and the slab's nearest atoms follow.", "cell_ang": [[10.714, 0.0, 0.0], [-5.357, 9.279, 0.0], [0.0, 0.0, 23.0]], "atoms": ["Si1 0.00 0.00 0.00", "C2 0.36 -0.54 1.75", "C3 1.36 -0.63 -1.15", "Rh4 1.36 -0.65 -3.90", "C -1.62 -0.72 -0.59", "H -1.85 -0.35 -1.60", "H -2.46 -0.41 0.04", "H -1.61 -1.81 -0.63", "C -0.04 1.86 -0.14", "H -0.81 2.30 0.49", "H 0.92 2.31 0.13", "H -0.26 2.16 -1.18", "H -0.42 -0.20 2.44", "H 1.32 -0.14 2.10", "H 0.41 -1.63 1.83", "H 1.22 0.02 -2.05", "H 1.24 -1.69 -1.38", "H 2.38 -0.45 -0.80", "Rh -1.35 -0.64 -3.95", "Rh 1.35 -2.18 -6.09", "Rh 2.68 0.13 -6.10", "Rh 2.69 -2.98 -3.96", "Rh 4.04 -0.64 -3.96", "Rh 0.01 0.13 -6.10", "Rh 2.69 1.69 -3.96", "Rh 0.00 -2.97 -3.96", "Rh 0.00 1.70 -3.96", "Rh 6.70 -0.64 -3.96", "Rh -2.68 1.68 -3.96", "Rh -1.33 4.00 -3.96"]}, "run_times": ["the ground state of a slab in VASP, in PBEsol and then RPBE and then r²SCAN (81 atoms): 2,695 s on 16 vCPUs (AMD EPYC).", "a core hole of a slab in VASP, in PBEsol and then RPBE and then r²SCAN, 4 runs (81 atoms): 1,828 to 3,248 s each on 16 vCPUs (AMD EPYC)."]}